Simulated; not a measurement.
{"formula": "Tl2NiIrO6", "space_group": "C2/m", "property": "magnetic ground state among collinear orders", "method": {"name": "r²SCAN+U (U = 2.4 eV on Ni)", "program": "The DFT code, and the DFT code for spin–orbit coupling, in r²SCAN's locally collinear form", "known_error": "On oxides and halides with a U in our tests, it told rightly whether a magnet has a net moment or is an antiferromagnet in 158 of 184, missed measured ordered moments by 0.3 μB on average, and gave an order to 10 of 11 that really have none. Its competing phases and elements may have used any of our builds. Put on one zero, their energies agreed within 0.13 meV per atom in nine of ten, but about one magnetic run in fifty ended in another state."}, "notes": ["The moments are spins alone, and a site's is that within a sphere whose radius is about 0.4 of its atom's shortest bond. That holds only a third to three quarters of a 4d or 5d ion's spin.", "A label such as O1 counts that element's sites, in the structure's order.", "The values with spin–orbit coupling rest on a further run, with no atom moved and the spins started along c. All the others leave it out.", "The magnetic orders were compared without spin–orbit coupling, which is strong on Ir, and can change which is lowest."], "caution": "Some of these results are doubtful; see the notes after them.", "structure": {"cell": {"a": 9.465, "b": 5.506, "c": 5.453, "beta": 123.67}, "sites": [["Tl", "4i", 0.2556, 0, 0.7795], ["Ni", "2a", 0, 0, 0], ["Ir", "2d", 0, 0.5, 0.5], ["O", "4i", 0.2625, 0, 0.3872], ["O", "8j", 0.0691, 0.2548, 0.8138]], "relaxed_in": "r²SCAN+U (U = 2.4 eV on Ni)", "starting_structure": "a calculated one from the Alexandria database"}, "values": {"magnetic_order": "antiferromagnetic", "kind_of_order_is_decided_in_this_method": false, "net_moment_μB_per_formula_unit": 0.0, "site_moments_μB": {"Ni": [1.69, -1.69], "Ir": [0.41, -0.41], "O1": [0.11, -0.11]}, "with_spin_orbit": {"sizes_of_spin_moments_μB": {"Ni": 1.69, "Ir": 0.34}}, "without_it_on_the_same_k_points": {"sizes_of_spin_moments_μB": {"Ni": 1.69, "Ir": 0.41}}, "list_of_orders": [{"order": "the ground state's order (spins opposed in all of the Ir–Ni pairs at 3.88 Å, none at 3.93 Å and 2/3 of the Ni–Ni pairs at 5.47 Å)", "energy_meV_per_magnetic_atom": -14.4}, {"order": "Ir opposed to Ni (spins opposed in all of the Ir–Ni pairs at 3.88 Å, all at 3.93 Å and none of the Ni–Ni pairs at 5.47 Å)", "energy_meV_per_magnetic_atom": -13.2}, {"order": "spins opposed in half of the Ir–Ni pairs at 3.88 Å, half at 3.93 Å and all of the Ni–Ni pairs at 5.47 Å", "energy_meV_per_magnetic_atom": -13.1}, {"order": "parallel spins (0.5 μB on Ir)", "energy_meV_per_magnetic_atom": 0}]}, "ground_state": {"method": "r²SCAN+U", "program": "The DFT code, and the DFT code for spin–orbit coupling, in r²SCAN's locally collinear form", "energy_above_hull_meV_per_atom": 83}, "notes_on_the_results": {"notes": ["By their coarse meshes of k-points, the list's energies can be several meV off.", "The magnetic order is undecided, since the lowest states are too close to rank with confidence. One of them has a net moment of 0.9 μB per formula unit, and the values are for another. Spins are opposed in all of the Ir–Ni pairs at 3.87 Å and in none at 3.94 Å. The spins form alternating (010) layers, 2.8 Å apart. The pairs that O bridges at over 140° are Ir–O–Ni at 3.87 Å (149°), all opposed; and Ir–O–Ni at 3.94 Å (142°), all parallel.", "This is the lowest state found from ten collinear starts. The list's distances and energies, per Ni or Ir atom, are from rougher runs with fewer k-points, on the structure relaxed from parallel spins. With the two compared states relaxed and with the full k-points, this state lies 15.6 meV per Ni or Ir atom below parallel spins. The list leaves out further states, from −7.5 up.", "By our own fit to the orders' energies, the couplings compete. So a non-collinear order, which this search leaves out, may be lower.", "The electrons with a U may settle in several states, and this is the lowest that a search found in this cell.", "The crystal comes out as a metal with its U, which suits insulators: a U favours moments, and an order of charges or orbitals that would open a gap can be missed.", "That build's U acts on slightly different orbitals, and its runs started from the ground state's moments, but not from its filling of the orbitals. Of the runs with and without the coupling, the DFT code warned, as it usually does for a metal with a U, that a state with another order of spins, orbitals or charges may be lower and have a gap.", "With spin–orbit coupling, Ir's spin density can point many ways within each atom, and r²SCAN has no unique form for that. The run with it takes the locally collinear form, which follows the spin's direction at each point. The gap and Ir's spin can depend strongly on that choice, and on the code. The projected form, which is the DFT code's default and takes only the spin along one axis, tends to give narrower gaps, and the multicollinear form wider ones. None is known to be the most accurate.", "The integral of the spin density's size, whatever its direction, is 2.76 μB per formula unit with the coupling and 2.79 without it."]}}